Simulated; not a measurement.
{"formula": "Bi3TiSbO9", "space_group": "P2_1", "property": "piezoelectric response", "method": {"name": "r²SCAN, from the Berry phases and stresses of strained cells, the Born charges and the vibrations at Γ, at 0 K", "program": "dft", "known_error": "In our tests of r²SCAN on three crystals like wurtzite, d₃₃ was 2 to 20% from the measured one, and a soft crystal's coefficients, or those whose electrons' and atoms' parts largely cancel, can be much further off."}, "notes": ["The coefficients are the independent ones of one domain, in Voigt's notation, with x along a and y in the plane of a and b. e is for a held strain, and d for a free crystal. Both change sign in the inverted crystal.", "The values leave out spin–orbit coupling.", "The remaining notes are on the crystal's structure and ground state.", "With spin–orbit coupling a gap in r²SCAN is usually too narrow, so it needn't be nearer the real one than the gap without."], "values": {"largest_longitudinal_e_C_per_m2": 4.47, "largest_longitudinal_d_pC_per_N": 24.1, "largest_shear_d_pC_per_N": 23.2, "size_of_hydrostatic_d_pC_per_N": 41.8, "largest_longitudinal_g_mV_m_per_N": 38.4, "largest_thickness_coupling_k2_percent": 20.4, "largest_shear_thickness_coupling_k2_percent": 6.7, "largest_clamped_film_e31f_C_per_m2": 2.82, "largest_harvesting_figure_GPa": 13.8, "e_C_per_m2": {"e14": -0.45, "e16": 1.73, "e21": 3.26, "e22": 4.46, "e23": 2.4, "e25": -0.5, "e34": -0.42, "e36": 0.18}, "d_pC_per_N": {"d14": -9.8, "d16": 22.7, "d21": 12.3, "d22": 24.1, "d23": 5.4, "d25": -8.2, "d34": -8.1, "d36": 2.7}, "elastic_constants_GPa": {"C11": 187, "C12": 26.2, "C13": 58.6, "C22": 165, "C23": 40.5, "C33": 115, "C44": 52.7, "C55": 67.6, "C66": 77.2, "C15": -1.4, "C25": 5.3, "C35": -9.8, "C46": 3.0}}, "structure": {"cell": {"a": 5.4, "b": 5.434, "c": 12.973, "beta": 101.4}, "sites": [["Bi", "2a", 0.0239, 0, 0.1008], ["Bi", "2a", 0.2469, 0.9896, 0.492], ["Bi", "2a", 0.4333, 0.008, 0.8992], ["Ti", "2a", 0.1602, 0.4402, 0.3179], ["Sb", "2a", 0.333, 0.4313, 0.6692], ["O", "2a", 0.0296, 0.2045, 0.632], ["O", "2a", 0.0315, 0.4368, 0.1838], ["O", "2a", 0.0887, 0.7047, 0.6287], ["O", "2a", 0.2401, 0.2324, 0.9987], ["O", "2a", 0.2579, 0.7311, 0.9997], ["O", "2a", 0.3252, 0.4037, 0.5105], ["O", "2a", 0.349, 0.4328, 0.8182], ["O", "2a", 0.3604, 0.1274, 0.333], ["O", "2a", 0.4618, 0.6231, 0.3266]], "relaxed_in": "r²SCAN", "starting_structure": "a guess, made by putting other elements into another crystal's structure, and relaxing or resizing it with learned potentials"}, "ground_state": {"method": "r²SCAN", "program": "dft", "energy_above_hull_meV_per_atom": 5, "magnetic_order": "none"}, "notes_on_the_results": {"notes": ["The longitudinal e is largest in size along b, at +4.47 C/m². Of that, −0.17 comes from the electrons with the atoms held, and +4.64 from the atoms' shifts.", "A plate's most nearly longitudinal thickness vibration has a coupling k² of up to 20.4%, with the plate's normal along b. Along it, the static permittivity with the cell held is 53.2, and the stiffness against stretching is 165 GPa. A shear thickness vibration's k² is up to 6.7%, with the normal along (x, y, z) = (−0.99, 0.00, 0.16). Its motion is along (x, y, z) = (0.00, 1.00, 0.00), with an e of 1.71 C/m² in size and a stiffness at zero field of 75.7 GPa. The static permittivity along that normal is 60.7.", "In a film that its substrate holds in the plane, the transverse coefficient e₃₁,f, which is the charge on its faces for a stretch in the plane, is up to 2.82 C/m² in size, with the film's normal along b. With that normal, e₃₁,f is +2.82 C/m² for a stretch along (x, y, z) = (0.92, 0.00, −0.39), against +1.03 for one across that. Of the +2.82, +0.11 comes from the electrons with the atoms held, and +2.71 from the atoms' shifts, to which the vibration at 35 cm⁻¹ (79% Bi, by kinetic energy) gives +1.45. The harvesting figure e₃₁,f²/ε is up to 13.8 GPa, with the normal along (x, y, z) = (0.06, 0.90, 0.44), where e₃₁,f is 2.71 C/m² in size and the film's relative permittivity is 60.0.", "In size, the largest longitudinal d is 24.1 pC/N, along b. The largest voltage coefficient g of a plate with electrodes on its faces, which is d over the free crystal's permittivity, both along its normal, is 38.4 mV m/N, along (x, y, z) = (−0.39, 0.91, 0.14). The largest shear coefficient of any cut is 23.2 pC/N in size, with the field along (x, y, z) = (−0.99, 0.00, 0.11), and the shear in a plane that contains the field. The hydrostatic coefficient, which is the polarisation that an equal pressure on all sides gives, is 41.8 pC/N in size. For a field along the polar axis, in whichever sense gives the larger result, the least of the three principal strain coefficients is 3.5 pC/N, so the crystal swells in every direction.", "The remaining notes are on the crystal's structure and ground state.", "Without spin–orbit coupling, a wide gap in r²SCAN of an oxide of Bi is typically within about 10% of the measured edge of absorption."]}, "run_times": {"this_property": ["r²SCAN DFPT Γ-point phonons, permittivity and Born charges with their ground state (28 atoms, 30 k-points, further k-points of its own for the field's response): 89 s on 16 vCPUs (AMD EPYC).", "r²SCAN DFPT Γ-point phonons with their ground state (28 atoms, 112 k-points): 3.3 min on 16 vCPUs (AMD EPYC).", "r²SCAN single point with Berry-phase polarisation, 5 runs (28 atoms, 50 k-points): 22 to 23 s each on 4 vCPUs (AMD EPYC), summing to 1.9 min.", "r²SCAN single point with Berry-phase polarisation, 4 runs (28 atoms, 50 k-points): 11 to 12 s each on 16 vCPUs (AMD EPYC), summing to 47 s.", "Together these used 96 vCPU-minutes."]}}